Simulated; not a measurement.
{"material": "amorphous SiO₂/largely crystalline HfO₂ with an oxide layer of 50% In and 50% Mo", "family": "dipole layers between amorphous silica and largely crystalline hafnia", "design": {"dopant": "Mo", "codopant": "In", "share": 50}, "added_cations_1e14_per_cm2": {"In": 3.63, "Mo": 3.63}, "method": "Learned potentials made this structure. NEP89 quenched the two films, and PET-MAD relaxed them, and then, with every mass set to 25 u, melted the middle of the stack at 5000 K, held it at 3200 K for 4.5 ps, cooled it to 1400 K in 9 ps and then to 100 K, and relaxed it. r²SCAN at 500 eV (PAW, Γ point, dipole correction) then relaxed it for up to 12 steps, towards 0.12 eV/Å. Atoms tagged 0 stayed where the potentials put them, and those tagged 2 moved as one body. The undoped stacks' and crystalline oxides' values were calculated beforehand in the DFT code, with the same PAW files. A threshold shift is the vacuum step of a blank, which is the same stack with a layer of HfO₂, less this stack's.", "check_against_measurements": "This method missed its check: for six elements, differences between mean shifts were 0.32 V off, where 0.25 was allowed and predicting no change gives 0.44. That supports a large change's direction, and not its size. The other quantities are unchecked. No measured shift was compared for In. No measured shift was compared for Mo.", "limits": "There is no silicon channel, gate metal or fixed charge, and the layer was put at the interface by hand. The potentials have no explicit long-range electrostatics. PET-MAD's energies favour large dipoles more than r²SCAN's do, so it probably exaggerates differences between layers. The slab's free faces can set its gap. The melt's height is fixed by an assumed volume for each oxide, which the added thickness mostly repeats.", "note": "This is one small glass. Its step scatters from glass to glass by 0.6 to 1.2 V, depending on the layer, so only the mean of many is a prediction. A state's shares are as the DFT code divides it among the atoms, and another division would give other shares.", "zero_of_the_shifts": "The blank only adds HfO₂ to HfO₂, which should shift nothing, yet its vacuum step lies 0.26 ± 0.05 V from that of the stack with no layer, for an unknown cause. So the zero of these shifts is unsure by about that much, and those from the blank were mostly more negative than the measured ones. This layer's mean shift is negative from the blank and positive from the stack with no layer, so the calculation doesn't show which way it moves a threshold.", "threshold_shift_of_all_cells_V": {"mean": -0.236, "standard_error": 0.079, "cells": 126, "mean_from_the_stack_with_no_layer": 0.022}, "r2SCAN": {"vacuum_step_hafnia_less_silica_eV": -1.588, "slab_gap_eV": 2.957, "highest_filled_state_shares": {"O": 0.94, "Si": 0.0, "Hf": 0.04, "Mo": 0.01, "In": 0.01}, "lowest_empty_state_shares": {"O": 0.39, "Si": 0.0, "Hf": 0.02, "Mo": 0.56, "In": 0.02}, "threshold_shift_V": 0.417, "largest_force_left_eV_per_angstrom": 0.724, "dopants": {"In": {"effective_coordination_number": 4.47, "oxygen_bond_angstrom": 2.083, "share_of_its_oxygens_on_Si": 0.06, "share_of_its_oxygens_on_Hf": 0.65}, "Mo": {"effective_coordination_number": 3.82, "oxygen_bond_angstrom": 1.764, "share_of_its_oxygens_on_Si": 0.06, "share_of_its_oxygens_on_Hf": 0.38}}, "Si_O_Si_bridges": 47, "oxygens_on_one_Si": 2, "O_O_bonds": 0}, "structure_from_the_learned_potentials": {"cell_angstrom": [10.5, 10.5, 30.0], "elements": "O O O O O Si Si O O O O O O O Si O O Si O O O Si Si Si Si O O Si O O O Si O Si O O O O O O O Si O O O Si O Si O O Si Si O O Si O Si O O Si Si O O O Si O Si O O Si O Si Hf Hf Hf Hf Hf O O O O Hf O O Hf O Hf Hf Hf O O O O Hf O Hf O O O O O O O O O O O O O O O Hf Hf O Hf O Hf O O O Hf O Hf O O O O Hf O Hf O Hf Hf Hf O O O O O O O O O Hf O O Mo O O O O O O O O Mo In Mo O O O In O In Mo O O O In O", "tags": "11101111001111100001111010001011000001101101100001000001001011000110000121212121212221212211122211122221221121121221221211112211111121221221221111111111111111111111111111", "positions_angstrom": [[3.179, 8.882, 12.806], [2.387, 7.6, 10.627], [2.167, 4.658, 10.151], [6.349, 4.383, 5.857], [6.973, 8.979, 9.376], [3.331, 7.475, 11.982], [1.732, 3.692, 11.366], [4.844, 7.437, 11.412], [3.03, 7.819, 6.209], [0.044, 4.913, 8.587], [10.415, 0.34, 9.942], [8.063, 3.695, 12.214], [7.984, 10.19, 11.549], [6.077, 5.185, 11.626], [2.745, 10.246, 12.086], [4.617, 9.996, 6.377], [5.6, 1.878, 5.863], [1.66, 4.864, 8.644], [2.139, 3.711, 7.611], [3.002, 6.299, 13.005], [7.45, 7.54, 11.524], [6.593, 3.669, 11.537], [2.48, 8.82, 9.53], [7.954, 4.515, 6.121], [6.176, 6.653, 11.003], [3.749, 8.804, 8.558], [10.024, 2.492, 7.543], [2.183, 3.877, 5.99], [6.582, 3.044, 10.025], [4.959, 3.397, 7.936], [1.176, 0.076, 12.373], [9.462, 3.249, 11.593], [3.728, 3.622, 5.56], [8.817, 10.15, 6.257], [9.662, 0.844, 5.525], [1.021, 2.878, 5.395], [1.15, 9.013, 8.556], [5.591, 2.769, 12.438], [6.351, 6.471, 9.395], [2.187, 6.271, 8.048], [0.28, 4.13, 12.004], [4.131, 2.334, 11.888], [5.723, 0.973, 8.336], [9.432, 8.503, 10.033], [2.765, 10.125, 10.46], [6.803, 7.678, 8.408], [1.872, 5.429, 5.582], [10.202, 9.527, 9.04], [5.679, 7.827, 7.239], [9.431, 9.234, 13.831], [5.149, 3.364, 6.308], [10.038, 2.383, 5.915], [9.385, 9.998, 7.758], [8.171, 4.303, 7.736], [5.798, 0.552, 6.754], [4.213, 2.197, 10.253], [9.48, 3.697, 8.484], [8.848, 3.365, 5.375], [1.414, 2.211, 10.767], [4.233, 8.568, 7.044], [7.966, 8.828, 10.67], [9.269, 3.194, 9.989], [7.244, 10.468, 6.374], [8.555, 5.945, 5.604], [9.135, 7.288, 6.324], [3.033, 3.477, 12.301], [5.378, 2.372, 9.129], [8.223, 7.359, 7.683], [0.26, 7.228, 6.501], [1.817, 6.752, 6.537], [8.934, 8.699, 5.522], [0.461, 1.007, 11.268], [0.805, 1.338, 24.189], [4.944, 4.945, 20.565], [3.4, 3.088, 23.104], [10.289, 8.221, 20.477], [8.648, 6.588, 23.081], [3.654, 3.123, 20.905], [2.283, 4.836, 22.808], [6.213, 8.332, 18.658], [7.528, 4.838, 22.796], [2.356, 3.048, 19.257], [4.77, 3.092, 24.578], [7.213, 10.082, 24.614], [6.065, 1.336, 24.2], [6.226, 9.945, 20.714], [3.401, 6.589, 23.101], [7.79, 2.948, 19.184], [8.646, 10.087, 23.08], [1.957, 3.085, 24.625], [1.295, 4.76, 18.91], [0.923, 6.49, 20.744], [6.605, 1.272, 19.188], [6.065, 4.837, 24.198], [10.015, 3.087, 24.556], [0.809, 4.835, 24.191], [4.083, 1.844, 18.751], [6.64, 5.924, 17.51], [3.545, 6.629, 20.968], [4.81, 1.344, 22.619], [4.81, 8.338, 22.617], [7.214, 6.588, 24.612], [1.956, 6.588, 24.618], [3.76, 10.188, 20.892], [7.529, 8.337, 22.793], [10.057, 1.341, 22.599], [4.893, 4.843, 15.616], [8.8, 4.772, 19.01], [10.058, 8.342, 22.601], [1.49, 2.092, 14.572], [9.093, 1.323, 18.84], [6.066, 8.335, 24.196], [4.813, 7.062, 17.567], [7.213, 3.089, 24.614], [0.809, 8.339, 24.188], [6.085, 6.572, 20.532], [3.398, 10.091, 23.1], [4.769, 10.091, 24.572], [7.876, 10.121, 17.106], [1.954, 10.088, 24.622], [1.63, 9.862, 18.326], [8.949, 6.519, 21.01], [5.074, 1.258, 20.505], [6.217, 3.452, 20.31], [10.016, 6.589, 24.555], [4.769, 6.589, 24.577], [8.901, 2.985, 20.926], [4.917, 8.428, 20.477], [0.907, 3.05, 20.734], [2.293, 6.524, 19.207], [1.002, 7.973, 18.737], [10.267, 4.79, 20.482], [8.646, 3.088, 23.081], [10.378, 1.243, 20.47], [2.282, 1.34, 22.806], [10.057, 4.836, 22.603], [1.458, 4.841, 15.127], [2.284, 8.341, 22.808], [4.808, 4.842, 22.618], [8.912, 10.151, 20.916], [10.013, 10.093, 24.554], [7.529, 1.337, 22.803], [8.871, 8.31, 19.066], [7.65, 9.99, 19.204], [7.687, 4.929, 14.995], [9.712, 1.696, 12.084], [6.564, 4.616, 16.207], [0.885, 9.941, 20.345], [5.249, 7.707, 15.771], [2.586, 2.969, 17.077], [7.054, 3.159, 17.151], [6.781, 9.901, 14.026], [8.72, 1.26, 14.592], [1.367, 1.365, 18.942], [2.938, 6.719, 16.897], [1.279, 3.219, 15.812], [6.47, 9.276, 15.962], [4.086, 1.242, 16.915], [0.212, 10.041, 17.134], [10.181, 2.902, 16.561], [4.074, 5.302, 18.784], [9.383, 0.949, 16.621], [5.264, 10.475, 17.187], [7.735, 6.61, 19.253], [8.361, 10.457, 13.424], [3.73, 0.925, 12.544], [3.641, 8.223, 18.86], [4.63, 2.028, 15.51], [3.172, 6.073, 14.984], [2.703, 0.163, 16.671]]}, "structure_after_r2SCAN": {"cell_angstrom": [10.5, 10.5, 30.0], "elements": "O O O O O Si Si O O O O O O O Si O O Si O O O Si Si Si Si O O Si O O O Si O Si O O O O O O O Si O O O Si O Si O O Si Si O O Si O Si O O Si Si O O O Si O Si O O Si O Si Hf Hf Hf Hf Hf O O O O Hf O O Hf O Hf Hf Hf O O O O Hf O Hf O O O O O O O O O O O O O O O Hf Hf O Hf O Hf O O O Hf O Hf O O O O Hf O Hf O Hf Hf Hf O O O O O O O O O Hf O O Mo O O O O O O O O Mo In Mo O O O In O In Mo O O O In O", "tags": "11101111001111100001111010001011000001101101100001000001001011000110000121212121212221212211122211122221221121121221221211112211111121221221221111111111111111111111111111", "positions_angstrom": [[3.128, 8.877, 12.785], [2.352, 7.605, 10.59], [2.189, 4.639, 10.136], [6.349, 4.383, 5.857], [7.004, 8.95, 9.413], [3.217, 7.454, 11.982], [1.716, 3.676, 11.342], [4.761, 7.313, 11.499], [3.03, 7.819, 6.209], [0.044, 4.913, 8.587], [10.346, 0.307, 9.992], [8.045, 3.768, 12.193], [8.036, 9.875, 11.756], [5.951, 5.076, 11.53], [2.687, 10.246, 12.079], [4.617, 9.996, 6.377], [5.6, 1.878, 5.863], [1.66, 4.864, 8.644], [2.139, 3.711, 7.611], [2.651, 6.328, 12.969], [7.429, 7.364, 11.48], [6.576, 3.603, 11.538], [2.474, 8.832, 9.52], [7.954, 4.515, 6.121], [6.08, 6.561, 10.981], [3.749, 8.804, 8.558], [10.024, 2.492, 7.543], [2.183, 3.877, 5.99], [6.595, 2.954, 10.035], [4.959, 3.397, 7.936], [1.123, 0.069, 12.374], [9.444, 3.289, 11.578], [3.728, 3.622, 5.56], [8.817, 10.15, 6.257], [9.662, 0.844, 5.525], [1.021, 2.878, 5.395], [1.15, 9.013, 8.556], [5.579, 2.698, 12.444], [6.258, 6.483, 9.365], [2.187, 6.271, 8.048], [0.274, 4.178, 11.95], [4.105, 2.317, 11.886], [5.723, 0.973, 8.336], [9.466, 8.422, 9.999], [2.748, 10.128, 10.458], [6.803, 7.678, 8.408], [1.872, 5.429, 5.582], [10.202, 9.527, 9.04], [5.679, 7.827, 7.239], [9.458, 8.565, 13.969], [5.149, 3.364, 6.308], [10.038, 2.383, 5.915], [9.385, 9.998, 7.758], [8.171, 4.303, 7.736], [5.798, 0.552, 6.754], [4.198, 2.186, 10.251], [9.48, 3.697, 8.484], [8.848, 3.365, 5.375], [1.395, 2.189, 10.759], [4.233, 8.568, 7.044], [8.008, 8.652, 10.668], [9.24, 3.215, 9.976], [7.244, 10.468, 6.374], [8.555, 5.945, 5.604], [9.135, 7.288, 6.324], [3.014, 3.466, 12.286], [5.366, 2.362, 9.131], [8.223, 7.359, 7.683], [0.26, 7.228, 6.501], [1.817, 6.752, 6.537], [8.934, 8.699, 5.522], [0.388, 1.032, 11.299], [-0.039, 1.436, 24.073], [4.099, 5.037, 20.446], [2.556, 3.187, 22.988], [9.46, 8.319, 20.378], [7.804, 6.686, 22.965], [2.844, 3.213, 20.796], [1.439, 4.935, 22.693], [5.3, 8.595, 18.437], [6.684, 4.937, 22.681], [1.534, 3.174, 19.144], [3.926, 3.191, 24.462], [6.368, 10.181, 24.498], [5.22, 1.435, 24.085], [5.38, 10.03, 20.639], [2.556, 6.688, 22.986], [6.97, 3.037, 19.073], [7.802, 10.186, 22.964], [1.113, 3.184, 24.51], [0.405, 4.858, 18.816], [0.07, 6.572, 20.667], [5.794, 1.366, 19.109], [5.221, 4.936, 24.082], [9.171, 3.186, 24.44], [-0.035, 4.934, 24.075], [3.343, 2.052, 18.582], [5.948, 6.254, 17.214], [2.722, 6.732, 20.857], [3.966, 1.443, 22.503], [3.966, 8.437, 22.502], [6.37, 6.687, 24.496], [1.111, 6.687, 24.502], [2.9, 10.321, 20.685], [6.685, 8.436, 22.678], [9.213, 1.44, 22.484], [3.892, 5.262, 15.822], [7.978, 4.843, 18.857], [9.214, 8.44, 22.485], [0.711, 2.253, 14.452], [8.328, 1.443, 18.741], [5.222, 8.434, 24.08], [3.9, 7.135, 17.424], [6.369, 3.188, 24.498], [-0.035, 8.438, 24.073], [5.218, 6.695, 20.226], [2.554, 10.19, 22.985], [3.925, 10.19, 24.457], [7.21, 10.141, 17.102], [1.11, 10.187, 24.506], [1.035, 9.935, 18.363], [8.083, 6.589, 20.888], [4.229, 1.371, 20.385], [5.425, 3.609, 20.198], [9.172, 6.688, 24.44], [3.925, 6.688, 24.462], [8.07, 3.093, 20.814], [4.089, 8.544, 20.336], [0.09, 3.16, 20.64], [1.418, 6.606, 19.11], [0.183, 8.1, 18.707], [9.421, 4.874, 20.377], [7.802, 3.187, 22.965], [9.598, 1.335, 20.381], [1.438, 1.439, 22.69], [9.213, 4.935, 22.487], [0.556, 5.001, 15.009], [1.44, 8.44, 22.692], [3.964, 4.941, 22.502], [8.091, 10.262, 20.814], [9.169, 10.192, 24.439], [6.684, 1.436, 22.687], [8.015, 8.391, 18.993], [6.839, 10.095, 19.144], [6.522, 4.804, 14.721], [9.68, 1.771, 12.068], [5.588, 4.797, 16.122], [0.074, 10.028, 20.311], [4.152, 8.039, 15.744], [1.592, 3.089, 17.014], [5.998, 3.395, 17.165], [6.68, 8.874, 14.232], [8.378, 0.619, 14.514], [0.649, 1.428, 18.932], [1.963, 6.848, 16.87], [0.386, 3.356, 15.672], [5.718, 9.257, 16.077], [3.403, 1.55, 16.725], [-0.306, 10.11, 17.077], [9.25, 2.944, 16.314], [3.183, 5.335, 18.69], [8.765, 0.911, 16.617], [4.858, 11.117, 16.543], [6.943, 6.669, 19.083], [8.176, 9.608, 13.619], [3.685, 0.913, 12.553], [2.774, 8.327, 18.754], [3.511, 2.585, 15.349], [2.18, 6.343, 14.904], [2.204, 0.254, 16.72]]}, "run_times": ["melt and quench of 2 cells with the learned potential PET-MAD, 64 runs (170 atoms): 1,964 to 9,350 s each on 4 vCPUs (AMD EPYC, Intel Xeon).", "r²SCAN relaxation, 128 runs (170 atoms): 116 to 1,309 s each on 16 vCPUs (AMD EPYC, Intel Xeon).", "HSE06 single point, 4 runs (170 atoms): 805 to 995 s each on 16 vCPUs (Intel Xeon)."]}